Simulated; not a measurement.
{"material": "AuPb₃ on ZnO(000-1)", "family": "contacts to zinc oxide and gallium oxide", "design": {"semiconductor": "ZnO", "face": "(000-1)", "contact": "AuPb3"}, "name": "AuPb₃ on ZnO(000-1)", "semiconductor": "ZnO", "semiconductor_face": "(000-1)", "contact": "AuPb3", "contact_structure": "relaxed from COD 1510273", "contact_space_group": "I-42m", "spin": "none, so any magnetic order is left out", "terminating_element": null, "segregated_element": null, "method": "Periodic cells of alternating semiconductor and contact, each with two interfaces and its own orientation of the contact, which takes the strain. The learned potential PET-MAD chose each cell's endings and arrangement. Our DFT code then relaxed all but the semiconductor's middle in r²SCAN (PAW, 480 eV). A barrier joins r²SCAN's Fermi level to the bulk's HSE06 band edges through the electrostatic potential in that middle, with spin–orbit coupling in the valence edge. It is the named face's, and the interface energy is the mean of that face's and the opposite one's. The interface energy is against the bulk semiconductor and the strained contact, whose strain energy is the learned potential's, at the chemical potentials given, which are in the middle of any range that is left free, and against the pure element for any added atoms. That with no reservoir has each cell at the potentials that favour it least, of those that the two crystals allow. A relaxation has settled once its forces are under 0.12 eV/Å and the next step promises under 0.03 eV, or once they are under 0.35 eV/Å and two steps have gained under 0.03 eV.", "check_against_measurements": {"summary": "This method failed its comparison with measurements on such contacts. Against published electron barriers of 28 contacts on ZnO and β-Ga₂O₃, it was 0.57 eV off (root mean square), and 0.28 eV too low on average. The difference between two contacts was 0.75 eV off, which is worse than the 0.25 eV of predicting none, as it makes barriers vary with the metal far more than measured ones do. Compounds and interface energies are unchecked. That comparison came before the search was made to favour stoichiometric faces, and a rerun of most of its cases was still worse than predicting none. The calculated gaps of ZnO and β-Ga₂O₃ are only 2.50 and 4.19 eV, against a measured 3.35 (as quoted in Allen's thesis, University of Canterbury, 2008) and 4.88 (as quoted by Mock et al., Physical Review B 96, 245205, 2017), so hole barriers are probably too low. So these values are this method's, and aren't known to be a real contact's.", "properties": {}}, "notes": ["with one cell, the barrier is that of the arrangement found, and another search could give a different one", "on this polar face the barrier is rough, as the potential's slope in the semiconductor's middle is followed in a straight line to the face", "every interface is clean and at 0 K; the search lets the outer 3 to 4 Å of each crystal mix, which for a reactive metal can take up most or all of the contact, as that may be only 11 Å thick", "the search is short and can miss the lowest arrangement, and the barriers have no image lowering or band bending", "the k-mesh is shifted to leave out the zone's centre, so states at a band's very edge aren't sampled; a negative barrier means that the Fermi level lies in the band, and its size is rough", "VASP supplied the band edges' small steps from the k-mesh to the true extrema, and the spin–orbit shift", "in choosing the cells, any more or less O than a stoichiometric face has was priced at whichever end of the semiconductor's range of chemical potentials favours it least", "the search could add or remove outer atoms, so the element that meets the contact needn't be the one that usually ends this face"], "electron_barrier_eV": 0.82, "hole_barrier_eV": 1.68, "hse06_band_gap_eV": 2.5, "interface_energy_J_per_m2": 0.72, "interface_energy_with_no_reservoir_J_per_m2": 0.72, "values_are": "means over the cells", "cells_without_a_result": 0, "barrier_standard_error_eV": 0.27, "barrier_standard_error_is": "from the 0.27 eV by which such a contact's cells usually scatter", "chemical_potentials_against_the_elements_eV": {"Zn": -1.64, "O": -1.64, "Au": -0.13, "Pb": -0.04}, "cells": [{"contact_face": "(110)", "contact_strains_percent": [-5.6, -6.2], "area_angstrom2": 45.4, "formula": "Au8O45Pb24Zn45", "electron_barrier_eV": 0.82, "hole_barrier_eV": 1.68, "interface_energy_J_per_m2": 0.72, "rough_electron_barrier_at_the_opposite_face_eV": -0.37, "k_mesh": [6, 4, 1], "largest_force_eV_per_angstrom": 0.089, "relaxation_settled": true, "thickest_mixed_layer_angstrom": 0.0, "contact_atoms": 32, "contact_atoms_over_3.6_angstrom_from_the_semiconductors": 24, "structure_from_the_learned_potential": {"lattice_angstrom": [[4.858, 2.805, 0.0], [-6.478, 5.61, 0.0], [-1.797, 2.638, 43.008]], "species": ["Pb", "Pb", "Pb", "Au", "Au", "Pb", "Zn", "Zn", "O", "O", "O", "Zn", "Zn", "O", "O", "Zn", "Zn", "Zn", "O", "O", "Zn", "Zn", "O", "O", "O", "Zn", "Zn", "Zn", "Zn", "Zn", "Zn", "O", "O", "O", "O", "O", "Zn", "Zn", "Zn", "Zn", "Zn", "O", "O", "O", "O", "O", "Zn", "Zn", "Zn", "Zn", "Zn", "O", "O", "O", "O", "O", "Zn", "Zn", "Zn", "Zn", "Zn", "O", "O", "O", "O", "O", "Zn", "Zn", "Zn", "Zn", "Zn", "O", "O", "O", "O", "O", "Zn", "Zn", "Zn", "Zn", "Zn", "O", "O", "O", "O", "O", "Zn", "Zn", "Zn", "Zn", "Zn", "O", "O", "O", "O", "O", "Pb", "Pb", "Pb", "Pb", "Pb", "Au", "Au", "Pb", "Pb", "Pb", "Pb", "Pb", "Pb", "Au", "Au", "Pb", "Pb", "Pb", "Pb", "Pb", "Pb", "Au", "Au", "Pb", "Pb", "Pb"], "cartesian_positions_angstrom": [[2.848, 4.698, -14.832], [-0.03, 6.285, -14.103], [2.973, 1.081, -13.663], [0.122, 0.29, -13.554], [-2.171, 4.245, -13.005], [0.498, 3.156, -13.122], [0.017, 0.038, -10.948], [-3.199, 5.552, -10.878], [-0.004, 3.724, -10.035], [-1.658, 6.61, -10.143], [-4.815, 6.501, -10.168], [-0.052, 5.611, -10.456], [1.66, 2.792, -10.571], [3.277, 3.791, -10.177], [-3.273, 3.732, -10.034], [-1.66, 2.859, -10.798], [-1.65, 6.583, -8.125], [-4.845, 6.521, -8.156], [-0.026, 5.628, -7.525], [1.651, 2.797, -7.556], [3.265, 3.76, -8.151], [-3.231, 3.754, -8.045], [-1.626, 2.796, -7.487], [-3.234, 5.626, -7.502], [-1.611, 8.44, -7.524], [-0.004, 3.73, -8.025], [-3.24, 5.622, -5.507], [-1.62, 2.799, -5.49], [-0.01, 5.617, -5.516], [0.003, 0.008, -5.526], [1.631, 2.801, -5.541], [1.616, 0.943, -4.919], [-3.243, 3.746, -4.924], [-1.621, 6.556, -4.918], [3.239, 3.735, -4.919], [0.012, 3.742, -4.93], [1.619, 0.935, -2.929], [-3.239, 3.74, -2.929], [-1.619, 6.545, -2.929], [3.239, 3.74, -2.929], [0.0, 3.74, -2.929], [-3.239, 5.61, -2.296], [-1.619, 2.805, -2.296], [0.0, 5.61, -2.296], [0.0, 0.0, -2.296], [1.619, 2.805, -2.296], [-3.239, 5.61, -0.316], [-1.619, 2.805, -0.316], [0.0, 5.61, -0.316], [0.0, 0.0, -0.316], [1.619, 2.805, -0.316], [1.619, 0.935, 0.316], [-3.239, 3.74, 0.316], [-1.619, 6.545, 0.316], [3.239, 3.74, 0.316], [0.0, 3.74, 0.316], [1.619, 0.935, 2.296], [-3.239, 3.74, 2.296], [-1.619, 6.545, 2.296], [3.239, 3.74, 2.296], [0.0, 3.74, 2.296], [-3.239, 5.61, 2.929], [-1.619, 2.805, 2.929], [0.0, 5.61, 2.929], [0.0, 0.0, 2.929], [1.619, 2.805, 2.929], [-3.239, 5.606, 4.908], [-1.623, 2.8, 4.907], [-0.003, 5.607, 4.908], [-0.0, -0.007, 4.907], [1.617, 2.798, 4.906], [1.618, 0.93, 5.536], [-3.24, 3.736, 5.535], [-1.621, 6.541, 5.541], [3.237, 3.735, 5.531], [-0.002, 3.735, 5.53], [3.244, 3.726, 7.504], [0.001, 3.736, 7.504], [-3.246, 3.736, 7.512], [-4.86, 6.528, 7.512], [-1.624, 6.536, 7.519], [-0.002, -0.004, 8.146], [0.0, 5.599, 8.136], [-3.244, 5.601, 8.148], [1.619, 2.796, 8.134], [-1.62, 2.796, 8.127], [1.616, 2.788, 10.097], [-1.626, 2.786, 10.089], [-1.614, 8.344, 10.134], [-0.056, 5.631, 10.12], [-3.194, 5.628, 10.136], [-1.622, 6.533, 10.768], [-4.862, 6.536, 10.758], [-3.242, 3.722, 10.73], [3.238, 3.727, 10.744], [-0.005, 3.728, 10.729], [-4.84, 6.499, 13.084], [-3.302, 3.746, 13.047], [3.26, 3.63, 13.079], [-0.087, 3.784, 13.058], [-1.671, 6.535, 14.837], [2.422, 2.16, 16.149], [-1.791, 3.752, 15.873], [0.905, 4.596, 16.687], [-0.368, 1.314, 16.647], [-4.087, 5.04, 17.068], [-1.806, 6.762, 18.765], [1.776, 2.57, 19.424], [-1.593, 3.209, 19.071], [0.488, 5.213, 19.774], [-0.343, 0.741, 20.499], [-4.162, 5.1, 21.014], [-2.41, 7.572, 23.064], [-0.849, 4.882, 22.419], [0.819, 1.99, 23.338], [-2.428, 2.05, 22.233], [-3.886, 4.63, 24.434], [0.131, 0.165, 25.775], [0.834, 4.476, 24.964], [-1.482, 2.563, 26.233], [2.137, 2.22, 26.585], [-1.326, 5.793, 26.443]]}, "structure_relaxed_in_r2scan": {"lattice_angstrom": [[4.858, 2.805, 0.0], [-6.478, 5.61, 0.0], [-1.778, 2.677, 42.974]], "species": ["Pb", "Pb", "Pb", "Au", "Au", "Pb", "Zn", "Zn", "O", "O", "O", "Zn", "Zn", "O", "O", "Zn", "Zn", "Zn", "O", "O", "Zn", "Zn", "O", "O", "O", "Zn", "Zn", "Zn", "Zn", "Zn", "Zn", "O", "O", "O", "O", "O", "Zn", "Zn", "Zn", "Zn", "Zn", "O", "O", "O", "O", "O", "Zn", "Zn", "Zn", "Zn", "Zn", "O", "O", "O", "O", "O", "Zn", "Zn", "Zn", "Zn", "Zn", "O", "O", "O", "O", "O", "Zn", "Zn", "Zn", "Zn", "Zn", "O", "O", "O", "O", "O", "Zn", "Zn", "Zn", "Zn", "Zn", "O", "O", "O", "O", "O", "Zn", "Zn", "Zn", "Zn", "Zn", "O", "O", "O", "O", "O", "Pb", "Pb", "Pb", "Pb", "Pb", "Au", "Au", "Pb", "Pb", "Pb", "Pb", "Pb", "Pb", "Au", "Au", "Pb", "Pb", "Pb", "Pb", "Pb", "Pb", "Au", "Au", "Pb", "Pb", "Pb"], "cartesian_positions_angstrom": [[2.821, 4.687, -14.83], [-0.005, 6.318, -14.089], [2.964, 1.096, -13.675], [0.108, 0.303, -13.566], [-2.15, 4.27, -12.978], [0.49, 3.169, -13.143], [0.02, 0.03, -10.975], [-3.198, 5.549, -10.896], [-0.008, 3.721, -10.016], [-1.652, 6.606, -10.153], [-4.814, 6.502, -10.184], [-0.047, 5.597, -10.478], [1.65, 2.8, -10.61], [3.276, 3.783, -10.186], [-3.27, 3.723, -10.053], [-1.645, 2.856, -10.826], [-1.65, 6.584, -8.153], [-4.845, 6.519, -8.19], [-0.028, 5.629, -7.516], [1.656, 2.79, -7.546], [3.266, 3.759, -8.182], [-3.229, 3.751, -8.076], [-1.629, 2.789, -7.476], [-3.234, 5.625, -7.502], [-1.611, 8.44, -7.522], [-0.004, 3.726, -8.036], [-3.24, 5.622, -5.522], [-1.621, 2.798, -5.498], [-0.008, 5.619, -5.526], [0.004, 0.008, -5.54], [1.634, 2.799, -5.552], [1.617, 0.941, -4.908], [-3.242, 3.746, -4.91], [-1.621, 6.556, -4.907], [3.24, 3.732, -4.905], [0.012, 3.741, -4.92], [1.619, 0.935, -2.929], [-3.239, 3.74, -2.929], [-1.619, 6.545, -2.929], [3.239, 3.74, -2.929], [0.0, 3.74, -2.929], [-3.239, 5.61, -2.296], [-1.619, 2.805, -2.296], [0.0, 5.61, -2.296], [0.0, 0.0, -2.296], [1.619, 2.805, -2.296], [-3.239, 5.61, -0.316], [-1.619, 2.805, -0.316], [0.0, 5.61, -0.316], [0.0, 0.0, -0.316], [1.619, 2.805, -0.316], [1.619, 0.935, 0.316], [-3.239, 3.74, 0.316], [-1.619, 6.545, 0.316], [3.239, 3.74, 0.316], [0.0, 3.74, 0.316], [1.619, 0.935, 2.296], [-3.239, 3.74, 2.296], [-1.619, 6.545, 2.296], [3.239, 3.74, 2.296], [0.0, 3.74, 2.296], [-3.239, 5.61, 2.929], [-1.619, 2.805, 2.929], [0.0, 5.61, 2.929], [0.0, 0.0, 2.929], [1.619, 2.805, 2.929], [-3.237, 5.607, 4.916], [-1.622, 2.801, 4.914], [-0.004, 5.609, 4.917], [-0.0, -0.007, 4.915], [1.618, 2.799, 4.913], [1.618, 0.93, 5.528], [-3.24, 3.737, 5.528], [-1.621, 6.541, 5.54], [3.237, 3.735, 5.526], [-0.001, 3.735, 5.524], [3.242, 3.728, 7.51], [0.001, 3.736, 7.508], [-3.245, 3.739, 7.517], [-4.861, 6.529, 7.516], [-1.624, 6.539, 7.536], [-0.003, 0.001, 8.138], [0.004, 5.597, 8.123], [-3.248, 5.602, 8.138], [1.62, 2.795, 8.125], [-1.62, 2.797, 8.119], [1.617, 2.779, 10.096], [-1.629, 2.794, 10.088], [-1.613, 8.356, 10.139], [-0.044, 5.629, 10.12], [-3.205, 5.63, 10.143], [-1.619, 6.534, 10.718], [-4.865, 6.536, 10.765], [-3.24, 3.727, 10.72], [3.231, 3.73, 10.736], [-0.001, 3.726, 10.72], [-4.899, 6.462, 13.124], [-3.313, 3.778, 13.064], [3.191, 3.678, 13.068], [-0.079, 3.739, 13.052], [-1.785, 6.469, 14.687], [2.442, 2.198, 16.194], [-1.724, 3.771, 15.916], [0.94, 4.646, 16.654], [-0.341, 1.281, 16.604], [-3.995, 5.088, 17.135], [-1.708, 6.769, 18.705], [1.832, 2.557, 19.405], [-1.577, 3.219, 19.064], [0.521, 5.179, 19.79], [-0.33, 0.764, 20.46], [-4.215, 5.064, 21.084], [-2.434, 7.557, 23.026], [-0.878, 4.868, 22.457], [0.802, 1.979, 23.394], [-2.433, 2.017, 22.189], [-3.914, 4.605, 24.396], [0.115, 0.202, 25.765], [0.871, 4.476, 25.015], [-1.487, 2.587, 26.274], [2.125, 2.214, 26.587], [-1.382, 5.808, 26.34]]}}], "run_times": ["structure search with the learned potential PET-MAD (122 atoms): 341 s on 16 vCPUs (Intel Xeon).", "r²SCAN relaxation in our DFT code (122 atoms): 179 s on 16 vCPUs (Intel Xeon).", "r²SCAN single point in our DFT code (122 atoms): 1,300 s on 16 vCPUs (Intel Xeon)."]}